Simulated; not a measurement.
{"formula": "Cu3TiF8", "space_group": "P1", "property": "altermagnetism and spin splitting", "method": {"name": "r²SCAN+U (U = 3 eV on Cu and 1.4 eV on Ti)", "program": "dft", "known_error": "Its classing of a given order agreed with a second analysis for all 137 antiferromagnets in our tests, so it is as sure as the calculated order and structure."}, "notes": ["These values belong to the calculated collinear order, which may well not be the real one, and another order would have others.", "The remaining notes are on the crystal's structure and ground state.", "In our tests on five chlorides and bromides, the gap in r²SCAN with a U was up to 1.5 eV too narrow. We have tested no fluoride, whose gap may be several eV too narrow.", "r²SCAN+U can choose the wrong magnetic order, or give one to a crystal that really has none.", "With a U, an order of the d orbitals can distort a crystal far more than it really does."], "caution": "The crystal's structure or ground state is in some doubt; see the notes after the results.", "values": {"is_altermagnet": false, "largest_spin_moment_within_a_sphere_μB": 0.71}, "structure": {"cell": {"a": 4.734, "b": 4.891, "c": 6.698, "alpha": 93.48, "beta": 92.81, "gamma": 95.65}, "sites": [["Cu", "1a", 0, 0, 0], ["Cu", "1a", 0.2538, 0.9104, 0.4058], ["Cu", "1a", 0.5556, 0.5203, 0.2684], ["Ti", "1a", 0.4768, 0.4835, 0.7754], ["F", "1a", 0.2117, 0.1643, 0.7847], ["F", "1a", 0.2256, 0.6322, 0.5899], ["F", "1a", 0.2647, 0.1871, 0.2118], ["F", "1a", 0.2845, 0.6512, 0.9796], ["F", "1a", 0.6274, 0.3282, 0.5493], ["F", "1a", 0.7143, 0.3356, 0.96], ["F", "1a", 0.7362, 0.8013, 0.7855], ["F", "1a", 0.8148, 0.8391, 0.2166]], "relaxed_in": "r²SCAN+U (U = 3 eV on Cu and 1.4 eV on Ti)", "starting_structure": "a calculated one from the Alexandria database"}, "ground_state": {"method": "r²SCAN+U", "program": "dft", "energy_above_hull_meV_per_atom": 87, "magnetic_order": "antiferromagnetic", "kind_of_order_is_decided_in_this_method": false}, "notes_on_the_results": {"notes": ["In the calculated order, spins are opposed in all of the Cu1–Cu1 pairs at 4.73 Å and in all at 4.89 Å. An element's sites are numbered as they come in the structure. The real crystal's pattern can be another.", "It isn't an altermagnet, since a translation takes one spin's atoms to the other's, which makes the two spins' bands the same at every k-point. None of the orders that were searched is one.", "The remaining notes are on the crystal's structure and ground state.", "The crystal's relaxation began in space group C222 with 12 atoms in the primitive cell, and didn't keep that symmetry.", "The lowest calculated mixture of competing phases rests on the fitted energy of Cu, with which that metal's compounds are usually off by 0.1 eV for each of its atoms, and seldom by over 0.3. Alloys and other metal-rich compounds of Cu are left out in r²SCAN+U, and one of them might lower the mixture.", "The magnetic order is undecided, since a start with parallel spins from this structure ends lower.", "Against the structure on which the magnetic orders were first compared, the lowest one's relaxation strains the crystal by up to 22.5% and shifts atoms by up to 1.00 Å.", "Relaxed from the crystal's structure, a start with parallel spins ends as low or lower, so the magnetic order is in doubt."]}}